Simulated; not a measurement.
{"formula": "Ni2CuAl3", "space_group": "P4/mmm", "property": "optical response and colour of a metal", "method": {"name": "r²SCAN", "program": "dft", "known_error": "In our tests on 21 metals, its reflectance near 633 nm missed the measured one by 4 percentage points in the median, but by 19 to 28 in copper, TiN and AuAl₂, and in an earlier test by 38 in VN."}, "notes": ["The spectrum is that of independent particles, without local fields or spin–orbit coupling. The free electrons' damping isn't calculated, but taken as 0.1 eV. The transitions between bands are smeared by 0.1 eV, and their lifetimes, which would smooth peaks and dips, are left out.", "A reflectance is a flat surface's at normal incidence, and the colour is that of its mirror reflection in daylight. They and ε are means over polarisations. The film is free-standing and has that mean ε, and the sunlight is AM1.5G. The sphere is far smaller than the wavelength, and a value for a range is a mean over photon energy. The dip is the lowest clear local minimum from 390 to 750 nm, and its place is only rough.", "The lowest plasmon is taken as the first energy at which ε₁ rises through zero with an ε₂ under 2, or under 5 if that zero is sharp. The strongest peak of energy loss can lie far higher. Over 8 eV ε₁ often grazes zero, so the plasmon can be many eV wide, and another zero could have counted. Its energy hasn't been tested against measurement."], "values": {"unscreened_plasma_energy_of_free_electrons_eV": 6.58, "least_unscreened_plasma_energy_over_polarisations_eV": 5.67, "polarisation_of_plasmon_and_onset": "across c", "lowest_plasmon_eV": 17.58, "interband_onset_eV": null, "reflectance_percent": {"450 nm": 50, "550 nm": 58, "633 nm": 48, "650 nm": 46}, "permittivity_at_633_nm": {"ε1": 6.7, "ε2": 19}, "dip_in_reflectance": {"wavelength_nm": 710, "reflectance_percent": 39}, "interband_ε2": {"0.5 eV": 47, "0.75 eV": 23, "1 eV": 13, "1.25 eV": 10, "1.5 eV": 8.0, "2 eV": 20, "3 eV": 13, "5 eV": 9.7}, "colour_CIELAB": {"L*": 80, "a*": -10, "b*": 5, "C*": 11}, "sunlight_absorbed_by_an_opaque_piece_percent": 37, "daylight_through_a_10_nm_film_percent": 20, "width_of_hyperbolic_range_eV": 0.0, "absorption_of_a_small_sphere_in_water_um2_per_um3": {"400 to 700 nm": 16, "700 to 1350 nm": 8.5}, "mean_interband_ε2_from_800_to_2500_nm": 18}, "structure": {"cell": {"a": 2.896, "c": 8.65}, "sites": [["Ni", "2g", 0, 0, 0.3361], ["Cu", "1a", 0, 0, 0], ["Al", "1d", 0.5, 0.5, 0.5], ["Al", "2h", 0.5, 0.5, 0.1766]], "relaxed_in": "r²SCAN", "starting_structure": "a calculated one from the Alexandria database"}, "ground_state": {"method": "r²SCAN", "program": "dft", "energy_above_hull_meV_per_atom": 13, "magnetic_order": "none"}, "notes_on_the_results": {"notes": ["The free electrons' plasma energy is 6.58 eV (7.0 across c and 5.7 along c). The plasmon is given for light polarised across c, where the crystal conducts best. That polarisation's ε₁ first rises through zero at 1.66 eV, but with an ε₂ of 9.7 that is too damped to count as a plasmon. The lowest zero that is sharp, or has little loss, is the plasmon at 17.58 eV.", "Up to 8 eV, the mean ε₂ of the transitions between bands has local peaks of 24 at 2.2 eV and 11 at 5.3 eV. For light polarised across c, the ε₂ of the transitions between bands is already over 1 at 0.3 eV, the lowest energy that is looked at, so no onset is given. A clear window, in which it stays under 1 just above the plasmon, is looked for only where the plasmon lies under 5 eV.", "Between 0.5 and 5 eV, a small sphere of it in water absorbs with its most prominent peak at 1.60 eV, where its cross-section for each volume is 19 μm² per μm³ and ε is −4.3 + 8.7i for the polarisation that absorbs most. By 5 eV that cross-section has risen further, to 49. The sphere's plasmon needs ε₁ near −3.5 and a small ε₂.", "From 4.56 eV to 5.16 eV, ε₁ is negative for one polarisation and positive for another, and that is the widest of several such stretches. But to count as hyperbolic it has to be larger in size than ε₂ in both, and no such range is 0.05 eV wide. Within that stretch it comes nearest at 4.74 eV, where ε is 0.55 + 10i across c and −0.52 + 10i along c."]}, "run_times": {"this_property": ["r²SCAN single point with independent-particle optics (6 atoms, 864 k-points, 432-point k-mesh for the optics, 67 bands, k·p interpolation between the k-points): 46 s on 4 vCPUs (AMD EPYC)."]}}